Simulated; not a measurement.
{"formula": "Zn2SiO4", "space_group": "I-42d", "property": "core-level shift in X-ray photoemission", "of": {"line": "Si 2p", "reference": "silicon, in space group 227"}, "method": {"name": "r²SCAN without spin–orbit coupling, with a core electron taken out of one atom in a supercell of 56 atoms, and the valence electrons relaxed (ΔSCF). Our own script subtracts the reference crystal's result", "program": "VASP 6.6.1, with our DFT code and pydefect 0.10.1 for a charged supercell's images", "known_error": "In our tests on 16 lines of oxides with a gap, 11 shifts were 0.4 to 1.5 eV above the measured ones, by 1.1 on average, and the others, which were Ti's and those of the narrow-gap Bi₂O₂Se, were up to 0.8 below them."}, "notes": ["The hole leaves the supercell charged. The screening part includes a correction of +0.75 eV for its periodic images, with the electrons' permittivity of 3.2 that our DFT code gives in r²SCAN.", "Where Si is bonded to oxygen or fluorine, as here, its line is less sure than usual. In our tests on oxides, a second code's shifts differed from VASP's by 0.3 to 0.5 eV.", "Counted from the valence band's top, as the known error's measurements of such crystals are too, a shift tells as much of that top as of the atom's charge. Counted from the Fermi level, as most spectra are, the line would lie higher by up to that top's real distance from the conduction band. The top is r²SCAN's, whose error differs between kinds of state, so a small shift between two crystals with unlike tops may be the functional's.", "The reference is counted from its valence band's top, so the shift is higher than it would be from its Fermi level, by up to its gap. The reference's hole is corrected for its periodic images, and that is subtracted with it.", "A positive shift is a higher binding energy than the reference's. The initial-state part is from the level's depth in the ground state, and the screening part is positive where the hole is screened less well than in the reference. Satellites, vibrations and surfaces are left out.", "The level's depth is from the crystal's own cell, and the screening part from two runs of the supercell with the same settings, with the hole and without. There the hole's atom is a species of its own, and the others may have softer PAW files.", "The reference was calculated at its measured structure.", "The remaining notes are on the crystal's structure and ground state.", "The measured crystal that matches it was made under high pressure, and may be only metastable at normal pressure.", "A real form can lie above another if it is made at high pressure or temperature. DFT can also misrank two forms, as r²SCAN puts rutile above anatase, and hcp Co above bcc.", "The gap in r²SCAN is typically 20 to 30% too narrow, by our tests."], "caution": "The crystal's structure or ground state is in some doubt; see the notes after the results.", "values": {"binding_energy_from_the_valence_band_top_eV": 99.43, "binding_energy_shift_eV": 0.64, "initial_state_part_eV": -1.47, "screening_part_eV": 2.11, "counted_from": "the valence band's top", "reference_counted_from": "the valence band's top"}, "structure": {"cell": {"a": 7.013, "c": 6.442}, "sites": [["Zn", "8d", 0.3438, 0.25, 0.125], ["Si", "4a", 0, 0, 0], ["O", "16e", 0.0151, 0.693, 0.3921]], "relaxed_in": "r²SCAN", "starting_structure": "a measured one from the Crystallography Open Database"}, "ground_state": {"method": "r²SCAN", "program": "our DFT code", "energy_above_hull_meV_per_atom": 15, "magnetic_order": "none"}, "notes_on_the_results": {"notes": ["The remaining notes are on the crystal's structure and ground state.", "The crystal lies 15 meV per atom above another structure of this formula, a measured one (COD 9007627) in space group R-3."]}, "run_times": {"this_property": ["Our DFT code, r²SCAN DFPT permittivity and Born charges with their ground state (14 atoms, 4×4×4 k-mesh, 4×4×4 k-mesh for the field's response in a reduced basis): 62 s on 16 vCPUs (Intel Xeon).", "Our DFT code, r²SCAN DFPT permittivity and Born charges with their ground state (2 atoms, 9×9×9 k-mesh, 10×10×10 k-mesh for the field's response in a reduced basis): 9 s on 4 vCPUs (Intel Xeon).", "pydefect, image-charge correction, 2 runs: 2 s each on 4 vCPUs (AMD EPYC).", "Its runs, timed or not, include those on its reference."]}}